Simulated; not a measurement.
{"formula": "TiSeS", "space_group": "P6_3mc", "property": "one free layer's structure and bands, and the energy to peel it off the crystal", "method": {"name": "r²SCAN+rVV10", "program": "dft", "known_error": "In our tests its exfoliation energies lay within the wide scatter of measurements for three crystals and 35% under the one measurement for a fourth, and of gapless layers only graphene has been compared, whose work function it put 0.3 eV too low."}, "notes": ["The layer is polar, so its work functions are for its lower face and then its upper one, by the heights in its structure.", "The layer's values leave out spin–orbit coupling.", "The shortest contact between the crystal's layers is Se–S.", "The layer was relaxed with about 14 Å of vacuum between its images, keeping its symmetry, and wasn't tested for distortions or unstable vibrations. Its cell is converged to about 0.3% by its stress, with any steps made between relaxations in fixed cells.", "The space group and the ground state are the bulk crystal's, as are the sizes of the errors in the later notes, though their warnings about the method hold for the layer too."], "caution": "Some of these results are doubtful; see the notes after them.", "values": {"exfoliation_energy_meV_per_Å2": 19.0, "exfoliation_energy_meV_per_atom": 66, "exfoliation_energy_from_a_better_stacking_meV_per_Å2": 20.0, "layer_band_gap_eV": 0.0, "layer_band_overlap_eV": 0.06, "layer_work_function_eV": [5.56, 5.58], "layer_step_in_vacuum_level_eV": 0.02, "layer_magnetic_order": "none", "layer_thickness_between_outermost_nuclei_Å": 2.92, "layer_strain_when_freed_percent": 0.0, "layer_spacing_in_the_crystal_Å": 6.07, "shortest_contact_between_layers_Å": 3.73}, "structure": {"free_layer": {"layer_group_in_its_standard_setting": "p3m1", "cell": {"a": 3.474, "b": 3.474, "gamma": 120.0}, "columns": ["element", "x", "y", "height_Å"], "atoms": [["Ti", 0.6667, 0.3333, 0.132], ["Se", 0.3333, 0.6667, -1.462], ["S", 0.0, 0.0, 1.462]], "relaxed_in": "r²SCAN+rVV10"}, "bulk_crystal": {"cell": {"a": 3.474, "c": 12.134}, "sites": [["Ti", "2b", "1/3", "2/3", 0], ["Se", "2b", "1/3", "2/3", 0.369], ["S", "2a", 0, 0, 0.1102]], "relaxed_in": "r²SCAN+rVV10", "starting_structure": "a calculated one from the Open Quantum Materials Database"}}, "ground_state": {"method": "r²SCAN+rVV10", "program": "dft", "energy_above_hull_meV_per_atom": 8, "magnetic_order": "none"}, "notes_on_the_results": {"notes": ["By an estimate from runs of rigid layers, the crystal would gain 1.0 meV/Å² by sliding its layers to another stacking.", "The layer's bands overlap only slightly, and the method makes gaps too narrow, so the real layer may have one.", "The remaining notes are on the crystal's structure and ground state.", "The crystal lies 8 meV per atom above another structure of this formula, one from the Materials Project in space group P3m1.", "The ground state's bands, in r²SCAN+rVV10, touch or overlap only slightly, and that functional can close a real gap."]}, "run_times": {"this_property": ["r²SCAN+rVV10 single point, 5 runs: from 7 s (3 atoms, 256 k-points, cell with vacuum) to 18 s (6 atoms, 1,536 k-points) on 4 vCPUs (AMD EPYC), summing to 57 s.", "r²SCAN+rVV10 single point, 4 runs (6 atoms, 1,536 k-points): 7 to 26 s each on 16 vCPUs (AMD EPYC), summing to 67 s.", "r²SCAN+rVV10 relaxation in a fixed cell (3 atoms, 256 k-points, cell with vacuum, 4 steps): 10 s on 4 vCPUs (AMD EPYC).", "r²SCAN+rVV10 single point with band energies, 2 runs (3 atoms, 256 k-points, cell with vacuum): 13 s (bands at 39 k-points) and 18 s (bands at 168 k-points) on 4 vCPUs (AMD EPYC).", "r²SCAN+rVV10 single point with band energies (3 atoms, 256 k-points, bands at 437 k-points, cell with vacuum): 11 s on 16 vCPUs (AMD EPYC).", "Together these used 27 vCPU-minutes."]}}